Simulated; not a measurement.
{"formula": "Ca2BiO4", "space_group": "Fd-3m", "property": "effective masses", "method": {"name": "r²SCAN without spin–orbit coupling or phonons, as the bare bands' conductivity masses, averaged over each edge's carriers at 300 K", "program": "The DFT code and BoltzTraP2 26.3.1", "known_error": "We have no test on magnets or on bands as narrow as its holes', whose masses depend strongly on the functional, and whose real carriers often hop as small polarons."}, "notes": ["The distance to the next band is the least at one k-point, among the states within 0.1 eV of the edge.", "The masses are averaged over magnetic domains.", "The moments are held in their order, which a real crystal may have lost at 300 K. Another order, even of nearly the same energy, can halve or double a heavy mass.", "The remaining notes are on the crystal's structure and ground state.", "r²SCAN can choose the wrong magnetic order, or give one to a crystal that really has none."], "caution": "Some of these results are doubtful; see the notes after them.", "values": {"electron_mass_mₑ": 1.0, "electron_density_of_states_mass_mₑ": 1.0, "effective_density_of_conduction_states_at_300_K_per_cm3": 2.7e+19, "distance_to_the_next_conduction_band_of_its_spin_eV": 0.22, "hole_mass_mₑ": 3.1, "hole_density_of_states_mass_mₑ": 4.5, "effective_density_of_valence_states_at_300_K_per_cm3": 2.4e+20, "distance_to_the_next_valence_band_of_its_spin_eV": 0.0}, "structure": {"origin_choice": 2, "cell": {"a": 9.554}, "sites": [["Ca", "16c", 0, 0, 0], ["Bi", "8b", 0.375, 0.375, 0.375], ["O", "32e", 0.2454, 0.2454, 0.2454]], "relaxed_in": "r²SCAN", "starting_structure": "a calculated one from the Open Quantum Materials Database"}, "ground_state": {"method": "r²SCAN", "program": "dft", "energy_above_hull_meV_per_atom": 77, "magnetic_order": "antiferromagnetic"}, "notes_on_the_results": {"notes": ["The gap of these bands, 0.30 eV, is well under HSE06's, 1.03, so their edges may be other states than the real ones, or have other shapes.", "The magnetic cell is twice as large as the crystal's primitive cell. That folds the bands, so the next band can be the same one, brought from another wavevector.", "The remaining notes are on the crystal's structure and ground state.", "Another structure of this formula, one from Alexandria in space group Pbam, lies 35 meV per atom below the crystal.", "In r²SCAN, a gap as narrow as this crystal's is often half the real one, or less.", "By the formula's charges, its Bi has a partly filled s shell, so in the real crystal those ions may split into two valences, and have no moments. In our tests the lowest forms of BaBiO₃, SrBiO₃ and BiO₂ had two Bi sites and no moments."]}, "run_times": {"this_property": ["r²SCAN single point with band energies, 7 runs (28 atoms, 216 k-points, spin-polarised): from 41 s (bands at 1 k-point) to 1.8 min (bands at 320 k-points) on 16 vCPUs (AMD EPYC), summing to 8.4 min.", "BoltzTraP2, band interpolation and Boltzmann transport (28 atoms, 8 bands, 453 irreducible k-points): 10 s on 4 vCPUs (AMD EPYC).", "Together these used 2.2 vCPU-hours."]}}